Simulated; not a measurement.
{"series": "Exchange of hydroxide, oxide or water for HF, to give B(III) with 2 × fluoride, at a net charge of q", "what_changes": "the net charge q, by protons", "about": "These values are gathered from the members' own records, and the series may have further members that aren't given here. A pair of members is compared in the methods that have both. The methods disagree on it if two put it in opposite orders, each by more than any stated margin, and it's otherwise too close to tell if one is within that margin. Signs are counted likewise. A percentage is null where the mean size is within the margin. Agreement between methods doesn't show that they're right.", "quantities": [{"quantity": "log₁₀ K of exchange, with 12 outer waters", "methods_and_checks": ["Single points in def2-TZVPD and SMD water, with any CCSD(T) in a local approximation (DLPNO) and near its basis limit, on B3LYP-D4's structures and vibrations of the lowest forms that a learned potential proposed, at 25 °C. Any CCSD(T) has ωB97M-V's outer waters. All methods share their arrangements, which scatter by about 6 kJ/mol a solute, so small differences between members may be chance. We found too few measured constants of this sort to check it. As a rough guide, this is the check of our binding constants. Against 553 binding constants that were measured, or follow from measured constants, ωB97M-V's values with 12 outer waters were 2.5 powers of ten off on average (50% of their mean size), with a mean error of +1.8."], "members": [{"member": "q = 0", "note": "[BF(OH)₂(H₂O)] + HF ⇌ [BF₂(OH)(H₂O)] + H₂O.", "ωB97M-V": 3.9, "PBE0-D3(BJ)": 3.2, "r²SCAN-D4": 3.1}, {"member": "q = −1", "note": "[BF(OH)₃]⁻ + HF ⇌ [BF₂(OH)₂]⁻ + H₂O.", "ωB97M-V": 4.7, "PBE0-D3(BJ)": 4.6, "r²SCAN-D4": 3.4, "CCSD(T)": 4.7}], "agreement": {"margin": 0.5, "all methods": {"on_each_member's_sign": {"agree": 2, "disagree": 0}, "on_each_pair's_order": {"agree": 0, "disagree": 0, "too_close_to_tell": 1}}, "PBE0-D3(BJ) against ωB97M-V": {"on_each_member's_sign": {"agree": 2, "disagree": 0}, "on_each_pair's_order": {"agree": 1, "disagree": 0}, "mean_difference": -0.4, "mean_absolute_difference_as_percent_of_the_mean_size": 9.3, "mean_absolute_difference_in_changes_between_members_as_percent_of_their_mean_size": 75.0}, "r²SCAN-D4 against ωB97M-V": {"on_each_member's_sign": {"agree": 2, "disagree": 0}, "on_each_pair's_order": {"agree": 0, "disagree": 0, "too_close_to_tell": 1}, "mean_difference": -1.05, "mean_absolute_difference_as_percent_of_the_mean_size": 24.4, "mean_absolute_difference_in_changes_between_members_as_percent_of_their_mean_size": 62.5}}}, {"quantity": "log₁₀ K of exchange, with no outer waters", "methods_and_checks": ["Single points in def2-TZVPD and SMD water, with any CCSD(T) in a local approximation (DLPNO) and near its basis limit, on B3LYP-D4's structures and vibrations of the lowest forms that a learned potential proposed, at 25 °C. Each species' form was chosen by ωB97M-V, allowing for outer waters, and so needn't be its lowest without them, or in another method. We found too few measured constants of this sort to check it. As a rough guide, this is the check of our binding constants. Against 553 binding constants that were measured, or follow from measured constants, ωB97M-V's values with no outer waters were 9.3 powers of ten off on average (185% of their mean size), with a mean error of +9.3."], "members": [{"member": "q = 0", "note": "[BF(OH)₂] + HF ⇌ [BF₂(OH)(H₂O)].", "ωB97M-V": 2.2, "PBE0-D3(BJ)": 1.9, "r²SCAN-D4": 2.8, "LC-ωPBE-D3(BJ)": 2.2, "CCSD(T)": 1.5}, {"member": "q = −1", "note": "[BF(OH)₃]⁻ + HF ⇌ [BF₂(OH)₂]⁻ + H₂O.", "ωB97M-V": 9.1, "PBE0-D3(BJ)": 9.0, "r²SCAN-D4": 9.5, "LC-ωPBE-D3(BJ)": 9.1, "CCSD(T)": 9.1}], "agreement": {"margin": 0.5, "all methods": {"on_each_member's_sign": {"agree": 2, "disagree": 0}, "on_each_pair's_order": {"agree": 1, "disagree": 0}}, "PBE0-D3(BJ) against ωB97M-V": {"on_each_member's_sign": {"agree": 2, "disagree": 0}, "on_each_pair's_order": {"agree": 1, "disagree": 0}, "mean_difference": -0.2, "mean_absolute_difference_as_percent_of_the_mean_size": 3.5, "mean_absolute_difference_in_changes_between_members_as_percent_of_their_mean_size": 2.9}, "r²SCAN-D4 against ωB97M-V": {"on_each_member's_sign": {"agree": 2, "disagree": 0}, "on_each_pair's_order": {"agree": 1, "disagree": 0}, "mean_difference": 0.5, "mean_absolute_difference_as_percent_of_the_mean_size": 8.8, "mean_absolute_difference_in_changes_between_members_as_percent_of_their_mean_size": 2.9}, "LC-ωPBE-D3(BJ) against ωB97M-V": {"on_each_member's_sign": {"agree": 2, "disagree": 0}, "on_each_pair's_order": {"agree": 1, "disagree": 0}, "mean_difference": 0.0, "mean_absolute_difference_as_percent_of_the_mean_size": 0.0, "mean_absolute_difference_in_changes_between_members_as_percent_of_their_mean_size": 0.0}, "CCSD(T) against ωB97M-V": {"on_each_member's_sign": {"agree": 2, "disagree": 0}, "on_each_pair's_order": {"agree": 1, "disagree": 0}, "mean_difference": -0.35, "mean_absolute_difference_as_percent_of_the_mean_size": 6.2, "mean_absolute_difference_in_changes_between_members_as_percent_of_their_mean_size": 10.1}}}, {"quantity": "the product's shortest bond from the centre to that ligand, in Å", "methods_and_checks": ["B3LYP-D4 in C-PCM water, with no outer waters. Each species' form was chosen by ωB97M-V, allowing for outer waters, and so needn't be its lowest without them, or in another method."], "members": [{"member": "q = 0", "note": "In [BF₂(OH)(H₂O)].", "B3LYP-D4": 1.393}, {"member": "q = −1", "note": "In [BF₂(OH)₂]⁻.", "B3LYP-D4": 1.442}]}]}